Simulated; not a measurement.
{"formula": "MnCrSbF6", "space_group": "C2/c", "property": "lattice thermal conductivity", "of": {"temperature_K": 300}, "method": {"name": "the phonons' Boltzmann equation with three-phonon, four-phonon and isotope scattering but none by spins, and wave-like tunnelling between branches, on forces from r²SCAN+U", "program": "The DFT code, phono3py 4.13 and FourPhonon 1.3, with our own scripts for the force constants", "known_error": "In our tests near 300 K, some in PBEsol, crystals that were too anharmonic for this method or had imaginary modes came out at 0.3 to 4 times the measured value."}, "notes": ["The crystal is taken as perfectly ordered, and any mixing of its elements on one kind of site, as in a solid solution, would usually lower the conductivity, and greatly if their masses differ widely.", "An element's sites are numbered in the order in which the structure lists them.", "Wavevectors q are in the reciprocal axes of the conventional cell. After ≡ comes the shortest equivalent one.", "The values leave out spin–orbit coupling.", "The remaining notes are on the crystal's structure and ground state.", "In our tests on five chlorides and bromides, the gap in r²SCAN with a U was up to 1.5 eV too narrow. We have tested no fluoride, whose gap may be several eV too narrow.", "r²SCAN+U can choose the wrong magnetic order, or give one to a crystal that really has none.", "With a U, an order of the d orbitals can distort a crystal far more than it really does."], "caution": "Some of these results are doubtful; see the notes after them.", "structure": {"cell": {"a": 6.054, "b": 9.086, "c": 10.884, "beta": 101.6}, "sites": [["Mn", "4e", 0, 0.3408, 0.25], ["Cr", "4e", 0, 0.6807, 0.25], ["Sb", "4a", 0, 0, 0], ["F", "8f", 0.0865, 0.4794, 0.6512], ["F", "8f", 0.1024, 0.1837, 0.1323], ["F", "8f", 0.1389, 0.1649, 0.654]], "relaxed_in": "r²SCAN+U (U = 1.7 eV on Mn and 1 eV on Cr)", "starting_structure": "a calculated one from the Alexandria database"}, "values": {"conductivity_W_per_m_K": null}, "ground_state": {"method": "r²SCAN+U", "program": "dft", "energy_above_hull_meV_per_atom": 306, "magnetic_order": "antiferromagnetic"}, "notes_on_the_results": {"notes": ["The conductivity isn't settled, since at 300 K the calculated widths of its phonons are on average 11.0% of their frequencies, and we trust this perturbation theory only up to 8%. The fitted force constants give no imaginary phonon.", "The solution itself came to 1.17 W/(m K), as a mean over directions. That and the figures below may be far off, and count as no values. In our tests, crystals that were too anharmonic mostly came out at 0.4 to 0.9 times their measured conductivities, but CuI at 4 times. The force constants were fitted to the forces in 40 randomly displaced supercells, with Born charges found by perturbation theory with PBEsol+U, on the crystal as relaxed in that, with a U of 2.8 eV on Cr and 3.9 eV on Mn.", "By direction, the solution came to 0.80 W/(m K) along a, 1.49 along b and 1.19 along c.", "The forces are those of the antiferromagnetic state that was calculated, at 0 K. Its spins or orbitals then have less symmetry than the crystal, so the fit averages the force constants over their domains, and misses the harmonic forces by 3.8%. Heat that the spins carry is left out, and so is their scattering of phonons. That scattering would lower the lattice's part, above all where the spins are disordered. In our test at 300 K, MnF₂, MnO and MnTe, and NiO and Fe₂O₃ with a U, came out at 0.7 to 1.4 times their measured conductivities, but Cr₂O₃ at 3.4 times.", "The heat capacity is 2.27 MJ/(m³ K). In displacements as large as classical thermal motion's, the cubic forces are 24% of the harmonic ones. The strongest bonds set that figure, which says little of a loosely held atom. Over all the modes, most of which carry little heat, the phonons' widths are on average 11.0% of their frequencies. Four-phonon collisions make 20% of the scattering of those that carry the heat.", "Half of the heat is carried by phonons below 40 cm⁻¹, and nine tenths below 277, in a spectrum that reaches 539. Half is carried by free paths of over 3.2 nm, in modes that hold 1.8% of the heat capacity. Half is carried by phonons that are faster than 1.7 km/s, and half by those that live longer than 1.5 ps. These medians follow whichever modes still carry the heat, so more scattering can raise them.", "By frequency, in steps of 50 cm⁻¹ from zero, the shares of the heat are 61, 15, 5, 4, 3, 3, 2 and 2%, with 5% above 400. By branch, counted from the lowest at each wavevector, the first 6 carry 25, 23, 9, 7, 4 and 2%, and the other 48 together 31%.", "These are the 8 modes with the largest shares of the heat on this mesh of 350 wavevectors, each with its number of equivalent wavevectors, its frequency, speed and lifetime, and their joint share: branch 1 at q = (1/7, 0, 0), ×2, 12 cm⁻¹, 1.9 km/s, 27 ps, 2.9%; branch 2 at q = (0, 1/5, 1/5), ×4, 18 cm⁻¹, 2.4 km/s, 11 ps, 2.8%; branch 1 at q = (0, 0, 1/5), ×2, 10 cm⁻¹, 1.9 km/s, 32 ps, 2.5%; branch 1 at q = (1/7, 1/5, −1/5), ×4, 20 cm⁻¹, 2.7 km/s, 6.9 ps, 2.3%; branch 2 at q = (0, 0, 1/5), ×2, 17 cm⁻¹, 2.7 km/s, 13 ps, 2.0%; branch 2 at q = (1/7, 0, −1/5), ×2, 15 cm⁻¹, 2.1 km/s, 16 ps, 2.0%; branch 1 at q = (0, 1/5, 1/5), ×4, 13 cm⁻¹, 1.5 km/s, 16 ps, 1.6%; branch 2 at q = (0, 1/5, 0), ×2, 20 cm⁻¹, 2.4 km/s, 9.9 ps, 1.6%. The modes nearest Γ also stand for the longer waves that the mesh misses, so their shares, and those of the lowest frequencies, depend on the mesh. The four-phonon rates are sampled at random, so the lifetime and share of a mode that is scattered mostly that way can be far off.", "It would be 14% higher without four-phonon scattering, the same with one isotope of each element, and 1% lower by relaxation times, which treat every collision as resisting the flow. Tunnelling between modes gives 51% of it, or 0.60 W/(m K), which is left out of the shares of the heat above. Our own correction for the longest sound waves, which phono3py's mesh samples poorly, gives 6% of the conductivity. In grains of 100 nm, whose walls scatter every phonon, it is 1.11 W/(m K), or 95% as much. That includes 0.60 W/(m K) of tunnelling, which was calculated again with the walls' scattering added to the modes' widths. Of the heat in those grains, tunnelling aside, half is carried below 43 cm⁻¹ and nine tenths below 285, and the lowest three branches carry 52%. With tunnelling, the conductivity within such a grain is 0.75 W/(m K) along a, 1.45 along b and 1.12 along c. Tunnelling isn't calculated again for the mean values without four-phonon scattering and with one isotope of each element, but is held at 0.60 W/(m K).", "By the fitted force constants, the lowest optical mode at Γ is 40 cm⁻¹, moving the atoms mostly along a, with 52% of its kinetic energy on F (18% on F3 and 18% on F2), 24% on Mn and 24% on Cr; and the lowest mode of the waves that double the cell, at the zone-boundary point q = (1, 0, 0) ≡ (0, 1, 0), is 5 cm⁻¹, with 67% of its kinetic energy on F (32% on F3 and 28% on F2), 19% on Mn and 14% on Cr. Under 40 cm⁻¹ the fit can be off by tens of cm⁻¹, and can hide a weak instability. A mode can be low because its atoms are heavy, so these shares needn't show which atom is held most loosely.", "At 300 K its phonons are strongly damped. Heat then also shifts their frequencies, which is left out, and can change the value by a third or more.", "Its harmonic spectrum, by frozen waves, leaves it unsettled whether any mode is imaginary. The lowest came out at 10i cm⁻¹ at the zone-boundary point q = (1, 0, 0) ≡ (0, 1, 0).", "The remaining notes are on the crystal's structure and ground state.", "The crystal's relaxation began in space group P-31c with 18 atoms in the primitive cell, and didn't keep that symmetry.", "Started from a learned potential's guess instead, DFT relaxes the crystal into another form, with space group C2/c and 16.65 Å³ per atom, which is 9 meV per atom lower.", "Another structure of this formula, one from Alexandria in space group C2/c too but with its atoms arranged differently, lies 9 meV per atom below the crystal."]}, "run_times": {"this_property": ["Drawing of randomly displaced supercells: 2 s on 4 vCPUs (AMD EPYC).", "r²SCAN+U single point, 44 runs (spin-polarised): from 43 s (108 atoms, 4 k-points) to 12 min (180 atoms, 9 k-points) on 16 vCPUs, summing to 2.8 h.", "PBEsol+U single point, 4 runs (36 atoms, spin-polarised): from 18 s (20 k-points) to 42 s (72 k-points) on 16 vCPUs, summing to 1.8 min.", "PBEsol+U search for the lowest filling of the orbitals (36 atoms, 6 k-points, spin-polarised, light settings): 2.0 min on 4 vCPUs (Intel Xeon).", "PBEsol+U relaxation, 2 runs (36 atoms, spin-polarised): 18 s (20 k-points, 7 steps) and 21 s (36 k-points, 2 steps) on 16 vCPUs.", "PBEsol+U single point with band energies, 2 runs (36 atoms, 72 k-points, spin-polarised): 38 s (bands at 22 k-points) and 2.6 min (bands at 155 k-points) on 16 vCPUs (Intel Xeon).", "PBEsol+U DFPT permittivity and Born charges with their ground state (36 atoms, 48 k-points, further k-points of its own for the field's response, spin-polarised): 2.6 min on 16 vCPUs (Intel Xeon).", "phono3py and FourPhonon, phonon Boltzmann transport with three-phonon scattering and randomly sampled four-phonon processes, after a fit of force constants to given forces (18 atoms, 350 three-phonon q-points): 6.3 min on 16 vCPUs (AMD EPYC).", "Together these used 49 vCPU-hours."]}}